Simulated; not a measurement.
{"formula": "Ti6CBr12", "space_group": "P-1", "property": "refractive index and optical absorption", "method": {"name": "r²SCAN+U+rVV10 by independent particles, moved to HSE06's gap, without excitons, local fields, phonons or spin–orbit coupling", "program": "dft", "known_error": "We have no test on magnets, and in our tests on 54 other crystals with direct gaps over 1.2 eV, it missed the refractive index measured below the gap by 3% on average."}, "notes": ["In a magnet one shift for all transitions is crude, and those within an ion's own shell, which colour many such crystals, are missing.", "HSE06 can hold up moments and open a false gap in a compound that is really a metal, as many with one d electron or a mixed valence are.", "The onsets share the error of HSE06's gap. In our tests on 44 magnetic insulators of 3d metals, HSE06 missed the measured gap, mostly an edge of absorption, by 0.7 eV on average, and was usually too wide.", "Coordinates of k are in the reciprocal axes of the conventional cell.", "The remaining notes are on the crystal's structure and ground state.", "A non-collinear magnetic order, of which none was calculated, may be lower.", "In our tests on five chlorides and bromides, the gap in r²SCAN with a U was up to 1.5 eV too narrow.", "r²SCAN+U+rVV10 can choose the wrong magnetic order, or give one to a crystal that really has none.", "A U can give moments to a compound with one d electron that really has none, as it does the metal SrVO₃, and VO₂, whose ions really pair.", "With a U, an order of the d orbitals can distort a crystal far more than it really does."], "caution": "Some of these results are doubtful; see the notes after them.", "values": {"refractive_index_at_long_wavelengths": 2.45, "electronic_permittivity": 6.0, "refractive_index_at_589_nm": 2.9, "refractive_index_at_589_nm_by_polarisation": {"at 22° from c": 2.7, "at 63° from b": 2.82, "at 37° from b": 3.16}, "birefringence_at_long_wavelengths": 0.159, "birefringence_at_589_nm": 0.469, "abbe_number": null, "onset_of_direct_absorption_at_1_per_μm_eV": 1.75, "onset_above_band_gap_eV": 0.01, "onset_of_direct_absorption_at_10_per_μm_eV": 1.8, "direct_absorption_at_589_nm_per_μm": 0.77, "efficiency_of_an_ideal_solar_cell_0.5_μm_thick_by_direct_absorption_percent": 24.9}, "structure": {"cell": {"a": 8.209, "b": 8.254, "c": 8.261, "alpha": 107.43, "beta": 107.51, "gamma": 106.74}, "sites": [["Ti", "2i", 0.0284, 0.0913, 0.2823], ["Ti", "2i", 0.1007, 0.2875, 0.033], ["Ti", "2i", 0.3046, 0.0408, 0.1015], ["C", "1a", 0, 0, 0], ["Br", "2i", 0.0793, 0.2282, 0.6949], ["Br", "2i", 0.1432, 0.4431, 0.3692], ["Br", "2i", 0.2213, 0.6951, 0.0776], ["Br", "2i", 0.3136, 0.9228, 0.7737], ["Br", "2i", 0.373, 0.1467, 0.4474], ["Br", "2i", 0.4486, 0.3779, 0.1456]], "relaxed_in": "r²SCAN+U+rVV10 (U = 1.4 eV on Ti)", "starting_structure": "a guess, made by putting other elements into another crystal's structure, and relaxing or resizing it with learned potentials"}, "ground_state": {"method": "r²SCAN+U+rVV10", "program": "dft", "energy_above_hull_meV_per_atom": 116, "magnetic_order": "antiferromagnetic"}, "notes_on_the_results": {"notes": ["Every transition is moved up by 0.57 eV, which makes the least direct gap 1.75 eV, as in HSE06. That is also its band gap, to within 0.02 eV.", "The transition across r²SCAN+U+rVV10's least direct gap, at a point near k = (0.03, −0.45, 0.26), is weak: its Kane energy 2|p|²/m is 0.03 eV, as a mean over polarisations. No transition at that point up to 3.0 eV higher has a mean Kane energy of 1 eV. But absorption is strong just above that gap, so the transition across the least direct gap doesn't describe the edge.", "Some polarisation reaches 1 per μm at 1.75 eV, and at 2.24 eV all of them do, a spread of 0.50 eV. The first polarisation lies at 30° from b and the last at 41° from b, 71° apart. In between, the strongest absorption falls back to 0.40 per μm, at 2.18 eV.", "Up to 9 eV, the mean ε₂, smoothed by 0.1 eV, has peaks of 1.7 at 1.8 eV, 6.9 at 2.5 eV, 4.6 at 3.0 eV and 4.7 at 5.2 eV.", "Light of 589 nm lies above the direct gap, so the index there is the real part of a complex one, which we haven't tested and which can change fast with the wavelength. The mean index rises by 0.3224 from 656 to 486 nm, for an Abbe number of 5.9, which doesn't count, since the crystal absorbs at or near those wavelengths.", "Sunlight (AM1.5G) offers 21.6 mA/cm² above the band gap of 1.73 eV, of which a film 500 nm thick on a mirror, with no reflection at its front, absorbs 18.9. With only the radiative loss of a perfect absorber with that gap, a film's efficiency would be 24.9%.", "The remaining notes are on the crystal's structure and ground state.", "The crystal's relaxation began in space group R-3 with 19 atoms in the primitive cell, and didn't keep that symmetry."]}, "run_times": {"this_property": ["HSE06 single point with band energies (19 atoms, 3×3×3 k-mesh, bands at 8 k-points, spin-polarised): 1.8 min on 32 vCPUs (Intel Xeon).", "r²SCAN+U+rVV10 single point with independent-particle optics (19 atoms, 96 k-points, 195 bands, k·p interpolation between the k-points, spin-polarised): 4.5 min on 16 vCPUs (Intel Xeon).", "r²SCAN+U+rVV10 single point with independent-particle optics (19 atoms, 96 k-points, 1 k-point for the optics, 59 empty bands, spin-polarised): 7.0 min on 16 vCPUs (Intel Xeon).", "Together these used 4.0 vCPU-hours."]}}